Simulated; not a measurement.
{"formula": "HgOsCl6", "space_group": "C2/c", "property": "relaxed structure and formation energy", "method": {"name": "r²SCAN+rVV10", "program": "dft", "known_error": "On crystals of molecules or chains in our tests, it missed measured formation enthalpies by 0.07 eV per atom and volumes by 3% on average. Its competing phases and elements may have used any of our builds. Put on one zero, their energies agreed within 0.13 meV per atom in nine of ten, but about one magnetic run in fifty ended in another state."}, "notes": ["The values with spin–orbit coupling rest on a further run, with no atom moved and the spins started along c. All the others leave it out.", "The hull is built from a list of measured and predicted phases of these elements, in the same method. Most of those were relaxed by a learned potential and then loosely by DFT, which in a few left the potential's cell as it was.", "In our tests the cohesive energies of 22 transition metals missed by 0.4 eV per atom on average, and a compound carries its elements' errors in proportion.", "A label such as Cl1 counts that element's sites, in the structure's order.", "The formation energy is relative to solid Hg, hcp Os and Cl₂ molecules.", "Our list of phases has no other structure of this formula, so none was compared.", "Its gap is called direct or indirect in the zone of the magnetic cell, which is twice as large as the crystal's primitive cell and folds its bands.", "Without a U, the gap in r²SCAN+rVV10 of a compound with moments on an open d shell can be several times too narrow.", "With spin–orbit coupling a gap in r²SCAN+rVV10 is usually too narrow, so it needn't be nearer the real one than the gap without.", "The magnetic orders were compared without spin–orbit coupling, which is strong on Os, and can change which is lowest.", "r²SCAN+rVV10 can choose the wrong magnetic order, or give one to a crystal that really has none."], "caution": "Some of these results are doubtful; see the notes after them.", "values": {"formation_energy_eV_per_atom": -0.719, "energy_above_hull_meV_per_atom": 21, "cohesive_energy_eV_per_atom": 2.87, "band_gap_eV": 0.81, "gap_is_direct": false, "least_direct_gap_eV": 0.82, "density_g_per_cm3": 4.81, "volume_Å3_per_atom": 26.04, "magnetic_order": "antiferromagnetic", "kind_of_order_is_decided_in_this_method": true, "net_moment_μB_per_formula_unit": 0.0, "formation_energy_with_spin_orbit_eV_per_atom": -0.715, "band_gap_with_spin_orbit_eV": 0.66, "dimensions_of_bonding": 1, "is_polar": false, "nearest_neighbours_Å": {"Os–Cl": 2.28, "Hg–Cl": 2.53}, "neighbours": {"Hg": "6 Cl (2 at 2.53, 2 at 2.66 and 2 at 3.10 Å)", "Os": "6 Cl (2 at 2.28 and 4 at 2.34 Å) [OsCl₆ octahedron]", "Cl1": "1 Os at 2.28 Å and 1 Hg at 3.10 Å (Os–Cl–Hg 175°)", "Cl2": "1 Os at 2.34 Å and 1 Hg at 2.66 Å (Os–Cl–Hg 95°)", "Cl3": "1 Os at 2.34 Å and 1 Hg at 2.53 Å (Os–Cl–Hg 98°)"}, "shortest_distances_of_other_pairs_Å": {"Hg–Os": 3.69}, "lowest_mixture_of_other_formulas": [{"formula": "OsCl4", "space_group": "Cmmm", "share_of_atoms": 0.625, "formation_energy_eV_per_atom": -0.676, "structure_is_from": "the Materials Project"}, {"formula": "HgCl2", "space_group": "Pnma", "share_of_atoms": 0.375, "formation_energy_eV_per_atom": -0.845, "structure_is_from": "the Materials Project"}], "energy_above_that_mixture_meV_per_atom": 21}, "structure": {"cell": {"a": 10.838, "b": 6.03, "c": 13.5, "beta": 109.2}, "sites": [["Hg", "4e", 0, 0.5903, 0.25], ["Os", "4c", 0.25, 0.25, 0], ["Cl", "8f", 0.1485, 0.4097, 0.1058], ["Cl", "8f", 0.0514, 0.0952, 0.8961], ["Cl", "8f", 0.2015, 0.56, 0.8892]], "relaxed_in": "r²SCAN+rVV10", "before_relaxation": {"source": "a calculated one from the Alexandria database", "space_group": "C2/c", "cell": {"a": 11.37, "b": 7.719, "c": 12.702, "beta": 102.34}, "sites": [["Hg", "4e", 0, 0.7457, 0.25], ["Os", "4c", 0.25, 0.25, 0], ["Cl", "8f", 0.1093, 0.3443, 0.0914], ["Cl", "8f", 0.1101, 0.0483, 0.9068], ["Cl", "8f", 0.1759, 0.4469, 0.8598]]}}, "notes_on_the_results": {"notes": ["DFT reaches this structure both by itself and after a learned potential has taken the relaxation's first steps. No distortion of lower symmetry was looked for, except any that an order of spins or orbitals brings, so the crystal may be unstable against one.", "The crystal's relaxation moved far from the starting structure.", "Through its 6 Cl, Hg shares edges with 2 Os, and corners with 2 Os. Through its 6 Cl, Os shares edges with 2 Hg, and corners with 2 Hg.", "The strongest bonds, judged by their lengths, form chains, and the shortest contact between those is Hg–Cl at 3.10 Å.", "Its band edges weren't searched for again with spin–orbit coupling, so its gap with that may be too wide.", "By the formula's charges, its Os has four 5d electrons, and in an octahedron spin–orbit coupling usually leaves such an ion with no moment (J = 0). So the real crystal may well have no moments on Os, and no order of them. In our tests K₂OsBr₆ and Ba₂YIrO₆ kept their moments even with the coupling, though both are really non-magnetic (Warzanowski et al., doi:10.1103/PhysRevB.108.125120, 2023; and Hammerath et al., arXiv:1707.06027, 2017)."]}, "run_times": {"relaxation_and_ground_state": ["The learned potential PET-MAD, first guess at the structure, which DFT may not use (16 atoms): 11 s on 4 vCPUs (AMD EPYC).", "r²SCAN+rVV10 single point, 23 runs (spin-polarised): from 7 s (16 atoms, 50 k-points, light settings) to 91 s (32 atoms, 30 k-points, light settings) on 16 vCPUs (Intel Xeon), summing to 7.5 min.", "r²SCAN+rVV10 single point, 2 runs (16 atoms): 16 s (50 k-points, light settings) and 25 s (18 k-points, spin-polarised) on 4 vCPUs (Intel Xeon).", "r²SCAN+rVV10 relaxation, 6 runs (spin-polarised): from 8 s (16 atoms, 30 k-points, 2 steps) to 80 s (32 atoms, 50 k-points, 6 steps) on 16 vCPUs (Intel Xeon), summing to 3.4 min.", "r²SCAN+rVV10 single point with band energies, 3 runs (32 atoms, spin-polarised): from 37 s (18 k-points, bands at 14 k-points) to 2.4 min (50 k-points, bands at 72 k-points) on 16 vCPUs (Intel Xeon), summing to 4.3 min.", "r²SCAN+rVV10+SOC single point with band energies (32 atoms, 18 k-points, bands at 14 k-points): 81 s on 16 vCPUs (Intel Xeon).", "Together these used 4.5 vCPU-hours."]}}